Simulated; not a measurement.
{"formula": "C14H15N5S2", "space_group": "P-1", "property": "band gap", "method": {"name": "HSE06, without phonons or spin–orbit coupling, but for the values that name the coupling", "program": "dft", "known_error": ""}, "notes": ["HSE06's band edges were sought on its k-mesh, at points where the ground state's bands lie at or near their edges, and where its own levels pointed to a narrower gap. So a place that symmetry doesn't fix is usually taken from those bands, and is only rough.", "Coordinates of k are in the reciprocal axes of the conventional cell."], "values": {"band_gap_eV": 2.96, "gap_type": "indirect", "valence_top_at": "zone-boundary point k = (0.5, −0.5, 0.5)", "conduction_bottom_at": "zone-boundary point k = (0, 0, 0.5)", "least_direct_gap_eV": 3.0, "least_direct_gap_at": "near k = (−0.11, 0.11, 0.22)", "band_gap_with_spin_orbit_eV": 2.95}, "structure": {"cell": {"a": 6.905, "b": 7.798, "c": 14.072, "alpha": 106.81, "beta": 89.43, "gamma": 95.58}, "sites": [["C", "2i", 0.0319, 0.4115, 0.338], ["C", "2i", 0.0485, 0.159, 0.4025], ["C", "2i", 0.1291, 0.269, 0.3472], ["C", "2i", 0.1293, 0.8084, 0.552], ["C", "2i", 0.1461, 0.5541, 0.6161], ["C", "2i", 0.1645, 0.7579, 0.1911], ["C", "2i", 0.2262, 0.6662, 0.5616], ["C", "2i", 0.2178, 0.8792, 0.893], ["C", "2i", 0.224, 0.0081, 0.8422], ["C", "2i", 0.2627, 0.0987, 0.04], ["C", "2i", 0.2598, 0.2287, 0.9894], ["C", "2i", 0.252, 0.4011, 0.6264], ["C", "2i", 0.2751, 0.4239, 0.0427], ["C", "2i", 0.4497, 0.6876, 0.2687], ["H", "2i", 0.096, 0.4981, 0.2957], ["H", "2i", 0.0593, 0.6844, 0.1333], ["H", "2i", 0.0933, 0.792, 0.2628], ["H", "2i", 0.1264, 0.0492, 0.4098], ["H", "2i", 0.1944, 0.8931, 0.509], ["H", "2i", 0.1539, 0.2914, 0.6387], ["H", "2i", 0.223, 0.883, 0.1769], ["H", "2i", 0.2691, 0.2456, 0.3127], ["H", "2i", 0.1946, 0.7371, 0.8532], ["H", "2i", 0.2124, 0.9701, 0.7618], ["H", "2i", 0.27, 0.4784, 0.9116], ["H", "2i", 0.2817, 0.139, 0.1201], ["H", "2i", 0.2792, 0.6712, 0.013], ["H", "2i", 0.3388, 0.3459, 0.5617], ["H", "2i", 0.3646, 0.6409, 0.5254], ["N", "2i", 0.2418, 0.9239, 0.9917], ["N", "2i", 0.245, 0.1832, 0.8906], ["N", "2i", 0.2663, 0.5347, 0.9861], ["N", "2i", 0.2955, 0.4622, 0.1386], ["N", "2i", 0.319, 0.6436, 0.1925], ["S", "2i", 0.415, 0.4945, 0.7336], ["S", "2i", 0.4774, 0.8874, 0.3527]], "relaxed_in": "r²SCAN+rVV10", "starting_structure": "a measured one from the Crystallography Open Database"}, "ground_state": {"method": "r²SCAN+rVV10", "program": "dft", "energy_above_hull_meV_per_atom": 237, "band_gap_eV": 2.13, "magnetic_order": "none"}, "notes_on_the_results": {"notes": ["The gap with spin–orbit coupling is HSE06's, less the 0.01 eV that the coupling takes from the gap in r²SCAN on this structure.", "The remaining notes are on the crystal's structure and ground state.", "Its volume ends 7% smaller than in the measured structure from which it began. The calculation leaves out thermal and zero-point expansion."]}, "run_times": {"this_property": ["HSE06 single point with band energies (72 atoms, 12 k-points, bands at 9 k-points): 27 s on 32 vCPUs (Intel Xeon).", "r²SCAN single point, 2 runs (72 atoms): 9 s (18 k-points) and 27 s (60 k-points) on 16 vCPUs (Intel Xeon).", "r²SCAN single point with band energies, 2 runs (72 atoms, 18 k-points): 25 s (bands at 82 k-points) and 72 s (bands at 95 k-points) on 16 vCPUs (Intel Xeon).", "r²SCAN+SOC single point with band energies (72 atoms, 18 k-points, with a search for the band edges over many further k-points): 37 s on 16 vCPUs (Intel Xeon).", "Together these used 60 vCPU-minutes.", "Of these, the runs added for a study of the band edges with spin–orbit coupling (methods run: r²SCAN, r²SCAN+SOC) used 45 vCPU-minutes.", "A calculation may also rest on runs that weren't added for it."]}}